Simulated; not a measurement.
{"material": "amorphous HfAl₂O₅", "defect": "interstitial Cu", "method": "These results are calculated by density functional theory, in the hybrid HSE06 unless a key names another functional. The film is modelled by 6 periodic cells, with no surface, which were chosen from 8 for a low energy and a wide gap. First the learned potential PET-MAD-S 1.6 quenched them from the melt at about 70 K/ps, with springs to keep hot anions from pairing. r²SCAN then aged each by keeping whichever of over 100 local disturbances lowered it, and r²SCAN+rVV10 relaxed it to zero stress. Plain r²SCAN then relaxed its atoms once more. Each site is a random hollow of a cell. The film only relaxes about the defect, and isn't melted or annealed with it, so an impurity that was there during growth may be bonded otherwise. The search can move the defect by a bond or more, and to another place at each charge. Our plane-wave PAW DFT code relaxed each charge at fixed volume and spin, first in r²SCAN (500 eV) from distorted starts and from the neighbouring charges' structures, and then in HSE06 (450 eV) from the best of those, at the k-point (¼, ¼, ¼), with Γ too for the band edges. Spin–orbit coupling and zero-point motion are left out. Charged cells have Kumagai and Oba's correction, and vertical levels that of Gake et al., both in our own code, with the film's dielectric constants from perturbation theory in r²SCAN, at Γ in one to three of its cells.", "known_error": "In our tests, mostly on vacancies, H and main-group guests in oxides and nitrides, a site's thermodynamic level in HSE06 moved by 0.05 eV in VASP at the same structures (root mean square), by 0.2 in a cell four times as large, and by 0.2 with 60% more starts, which moved a mean of six sites by 0.1. Most hardly moved, and a few by 1 eV or more. Those starts moved HSE06's vertical levels by 0.4 eV, and formation energies in both HSE06 and r²SCAN by 0.2, apart from two sites in Si₃N₄. Where we compared them, HSE06's gaps of such cells lay from about 1.5 eV under measured ones (SiO₂ and AlN) to about 1 over (Nb₂O₅), so whether a level near an edge is in a real film's gap isn't settled.", "check_against_measurements": "In HSE06, eleven vertical levels in amorphous oxides were 0.9 eV from measured absorption, photoemission and detrapping energies (root mean square), which misses our bar of 0.6, though an absorption also has the attraction that these leave out. The error in a change was 1.2 eV, against 2.1 for predicting none. HSE06's thermodynamic levels in two silicate glasses failed against redox potentials in melts: under 80% of pairs were in order, and changes were worse than predicting none. A melt compensates each charge and these cells don't, and the errors follow the defect's charge, by about 1 eV for each unit.", "definitions": "A level is the Fermi level at which two relaxed charges are equal in energy, whatever barrier lies between them. A vertical level keeps the atoms of its first charge, and has no attraction between electron and hole. Each method's edges are its own highest filled and lowest empty levels of the same cell with nothing added. They can be tail states, and they and the film's own traps can lie on the miscoordinated atoms that a fast quench leaves. U is the level at which a charge gains an electron less that at which it loses one. It is given only at sites where every carrier is on or beside the defect, and the spin on the Cu changes in both steps with no bond between anions made or broken, so its mean needn't be the difference of the mean levels. A carrier counts as spread if under about half of it lies in a sphere of 15 atoms' volume. So small a cell can't hold a shallow, hydrogen-like state. A state with no unpaired electron is spin-restricted. Each method has its own state of each charge, which is the lowest that it found, except that one with a spread carrier has to be 0.7 eV lower to count, and one with a carrier trapped elsewhere 0.5 eV. Charges that weren't tried can be lower, as the film itself can trap further carriers. A bond is any contact within 0.45 Å of the covalent radii's sum that no third atom bridges at over 80°. Formation energies have the Fermi level at the method's own valence edge, and exchange atoms with fcc Cu. They leave out what the glass itself gained, where undoing the defect shows a gain. If the Cu held all the change, its formal valence would be the charge. An atom's spin or share is that in its Voronoi cell.", "charges_tried": ["+3", "+2", "+1", "0", "−1"], "site": "5 of 6", "place_angstrom": [0.68, 8.4, 3.2], "the_host_cells_atoms_by_number_of_bonds_in_r2scan": {"Al": {"4": 15, "5": 12, "6": 1}, "Hf": {"5": 1, "6": 10, "7": 3}, "O": {"2": 6, "3": 56, "4": 8}}, "structure_before_relaxing_made_from_the_r2scan_host": {"lattice_angstrom": [[10.618, 0.159, -0.004], [0.159, 11.308, 0.23], [-0.005, 0.229, 10.898]], "positions_angstrom": {"Al1": [0.99, 9.96, 5.15], "Al2": [2.52, 11.26, 3.13], "Al3": [4.6, 9.72, 4.42], "Al4": [9.24, 10.96, 9.61], "Al5": [4.25, 2.27, 3.97], "Al6": [3.45, 5.4, 7.94], "Al7": [0.37, 10.29, 1.71], "Al8": [7.95, 9.86, 1.03], "Al9": [1.33, 5.86, 6.26], "Al10": [2.02, 4.98, 10.68], "Al11": [8.77, 0.58, 6.3], "Al12": [4.76, 6.37, 10.6], "Al13": [8.96, 1.45, 0.62], "Al14": [5.3, 5.09, 2.77], "Al15": [1.32, 0.73, 10.4], "Al16": [6.18, 1.04, 2.01], "Al17": [0.28, 8.64, 10.12], "Al18": [4.34, 3.21, 1.13], "Al19": [1.11, 1.17, 5.49], "Al20": [1.08, 3.37, 8.15], "Al21": [9.32, 8.65, 3.55], "Al22": [3.36, 9.65, 9.55], "Al23": [10.14, 5.83, 8.77], "Al24": [3.46, 7.29, 4.1], "Al25": [6.49, 0.38, 4.96], "Al26": [2.28, 7.64, 0.85], "Al27": [2.99, 8.5, 6.92], "Al28": [2.62, 1.19, 8.22], "Hf29": [7.99, 7.47, 10.2], "Hf30": [9.93, 8.75, 7.07], "Hf31": [6.82, 5.94, 7.63], "Hf32": [9.13, 1.92, 3.62], "Hf33": [6.51, 9.34, 7.4], "Hf34": [1.32, 2.82, 2.35], "Hf35": [6.52, 7.05, 4.59], "Hf36": [5.72, 0.67, 9.84], "Hf37": [5.57, 2.73, 7.17], "Hf38": [8.48, 2.88, 8.6], "Hf39": [5.12, 9.12, 1.51], "Hf40": [1.18, 5.87, 3.1], "Hf41": [9.1, 4.32, 5.71], "Hf42": [8.8, 5.41, 2.33], "O43": [9.84, 7.03, 2.91], "O44": [-0.4, 8.75, 5.03], "O45": [10.76, 5.18, 5.09], "O46": [4.16, 9.29, 8.01], "O47": [4.97, 4.94, 0.99], "O48": [6.89, 5.74, 3.03], "O49": [3.45, 5.52, 9.72], "O50": [10.42, 11.64, 10.9], "O51": [6.49, 10.65, 1.79], "O52": [8.18, 5.79, 0.59], "O53": [8.33, 10.14, 6.82], "O54": [2.52, 7.51, 2.63], "O55": [5.89, 7.5, 6.52], "O56": [1.64, 2.17, 9.41], "O57": [6.76, 1.24, 6.45], "O58": [10.59, 6.75, 7.27], "O59": [5.05, 4.78, 7.62], "O60": [10.23, 1.65, 1.87], "O61": [4.64, 5.96, 4.13], "O62": [2.31, 4.28, 3.22], "O63": [3.49, 8.68, 5.24], "O64": [6.07, 6.77, 9.51], "O65": [2.81, 6.82, 7.22], "O66": [4.97, 3.37, 2.82], "O67": [10.62, 11.42, 5.97], "O68": [7.7, 8.43, 4.06], "O69": [5.77, 10.23, 5.6], "O70": [8.99, 0.97, 8.14], "O71": [7.84, 5.96, 5.76], "O72": [7.95, 7.96, 8.06], "O73": [8.13, 0.37, 4.42], "O74": [9.1, 2.97, 10.39], "O75": [4.14, 7.57, 0.55], "O76": [10.39, 9.83, 8.73], "O77": [0.83, 8.78, 0.91], "O78": [2.26, -0.05, 4.84], "O79": [2.14, 8.4, 9.92], "O80": [8.38, 5.52, 8.87], "O81": [8.55, 3.84, 3.77], "O82": [9.14, 2.3, 5.74], "O83": [1.06, 10.2, 3.36], "O84": [5.16, 8.28, 3.45], "O85": [6.88, 8.38, 0.8], "O86": [0.81, 4.68, 9.48], "O87": [9.29, 9.92, 2.24], "O88": [1.63, 1.9, 6.98], "O89": [1.64, 6.0, 0.91], "O90": [4.33, 1.43, 8.38], "O91": [7.76, 1.75, 1.97], "O92": [5.18, 1.71, 0.68], "O93": [10.57, 4.48, 2.12], "O94": [4.48, 10.43, 10.74], "O95": [1.75, 0.12, 1.15], "O96": [4.0, 10.35, 2.89], "O97": [7.82, 0.41, 10.65], "O98": [10.08, 7.26, 9.83], "O99": [0.55, 2.11, 4.11], "O100": [2.31, 11.07, 9.36], "O101": [10.04, 3.94, 7.63], "O102": [2.12, 4.47, 7.22], "O103": [8.93, 9.39, 10.57], "O104": [7.35, 3.9, 7.08], "O105": [2.63, 3.32, 0.68], "O106": [5.53, 1.03, 3.66], "O107": [4.38, 2.61, 5.63], "O108": [2.01, 6.57, 4.81], "O109": [2.95, 1.66, 2.95], "O110": [6.58, 10.49, 9.0], "O111": [6.56, 2.34, 9.05], "O112": [1.36, 9.09, 6.71], "Cu113": [0.68, 8.4, 3.2]}}, "gap_in_hse06_ev": 5.74, "gap_in_r2scan_ev": 4.64, "levels": [{"charges": "+3/+2", "above_valence_edge_in_hse06_ev": -0.15, "below_conduction_edge_in_hse06_ev": 5.9, "above_valence_edge_in_r2scan_ev": -0.36, "notes_on_hse06": ["Here it lies below the valence edge, so charge +3 is at best metastable."]}, {"charges": "+2/+1", "above_valence_edge_in_hse06_ev": 2.58, "below_conduction_edge_in_hse06_ev": 3.16, "above_valence_edge_in_r2scan_ev": 1.75}, {"charges": "+1/0", "above_valence_edge_in_hse06_ev": 5.17, "below_conduction_edge_in_hse06_ev": 0.57, "above_valence_edge_in_r2scan_ev": 4.66, "notes_on_hse06": ["Here a carrier lies mainly on the film's atoms beyond the defect's first neighbours at charge 0, in a trap that the film has anyway or that the defect made."]}, {"charges": "0/−1", "above_valence_edge_in_hse06_ev": 4.75, "below_conduction_edge_in_hse06_ev": 0.99, "above_valence_edge_in_r2scan_ev": 3.42, "notes_on_hse06": ["Here a carrier lies mainly on the film's atoms beyond the defect's first neighbours at charge 0, in a trap that the film has anyway or that the defect made."]}, {"charges": "+1/−1", "above_valence_edge_in_hse06_ev": 4.96, "below_conduction_edge_in_hse06_ev": 0.78, "above_valence_edge_in_r2scan_ev": 4.04}], "vertical_levels": [{"from_charge": "+3", "to_charge": "+2", "above_valence_edge_in_hse06_ev": 1.21, "below_conduction_edge_in_hse06_ev": 4.53}, {"from_charge": "+2", "to_charge": "+1", "above_valence_edge_in_hse06_ev": 4.04, "below_conduction_edge_in_hse06_ev": 1.7}, {"from_charge": "+1", "to_charge": "+2", "above_valence_edge_in_hse06_ev": 1.15, "below_conduction_edge_in_hse06_ev": 4.59}, {"from_charge": "−1", "to_charge": "0", "above_valence_edge_in_hse06_ev": 2.34, "below_conduction_edge_in_hse06_ev": 3.4}], "u_by_charge_in_hse06_ev": {"+2": 2.73}, "states_in_hse06": [{"charge": "+3", "unpaired_electrons": 0, "carriers": "on or beside the defect", "formation_energy_in_r2scan_ev": -2.13, "correction_included_in_hse06_ev": 1.8, "bonds_of_the_added_Cu": "O at 1.81, O at 1.83, O at 1.87, O at 1.94, O at 2.41 Å", "other_minima": [{"uncorrected_energy_over_this_in_hse06_ev": 0.0, "unpaired_electrons": 2}], "unpaired_electrons_tried_in_either_method": [0, 2], "starts": {"HSE06": 2, "r²SCAN": 21}, "largest_force_ev_per_angstrom": 0.01, "relaxed_positions_of_atoms_that_moved_over_0.15_angstrom": {"Al5": [4.02, 2.6, 3.91], "Al7": [0.14, 10.74, 1.71], "Al11": [8.68, 0.62, 6.42], "Al13": [8.61, 1.61, 0.68], "Al14": [5.53, 5.05, 2.67], "Al16": [5.99, 1.11, 2.06], "Al17": [0.13, 8.78, 10.28], "Al18": [4.42, 3.27, 1.0], "Al21": [8.69, 9.88, 4.09], "Al24": [3.6, 7.18, 4.13], "Al25": [6.3, 0.46, 4.97], "Hf34": [1.39, 2.54, 2.18], "Hf38": [8.46, 3.03, 8.68], "Hf40": [1.41, 5.53, 3.22], "Hf42": [9.01, 5.41, 2.3], "O43": [10.22, 6.88, 2.92], "O44": [-0.47, 8.86, 4.78], "O47": [5.1, 4.96, 0.91], "O48": [7.1, 5.8, 2.95], "O50": [10.6, 11.35, 10.78], "O52": [8.36, 5.85, 0.58], "O53": [8.33, 10.08, 6.68], "O54": [2.52, 7.38, 2.74], "O60": [10.0, 1.34, 1.79], "O61": [4.82, 5.88, 4.04], "O62": [2.5, 3.86, 3.34], "O66": [5.05, 3.36, 2.69], "O68": [7.59, 8.61, 4.14], "O73": [7.98, 0.23, 4.28], "O77": [0.7, 8.65, 1.27], "O78": [2.12, -0.11, 4.79], "O79": [1.98, 8.62, 10.22], "O82": [9.07, 2.25, 5.62], "O83": [0.97, 10.1, 3.28], "O87": [9.15, 10.16, 2.33], "O89": [1.71, 5.88, 0.98], "O91": [7.56, 1.92, 2.05], "O93": [10.72, 4.28, 2.15], "O95": [1.66, 0.35, 1.2], "O99": [0.46, 1.91, 3.93], "O101": [10.06, 3.79, 7.55], "O106": [5.37, 1.1, 3.69], "O107": [4.44, 2.73, 5.58], "O108": [2.27, 6.28, 4.88], "O112": [1.27, 8.98, 6.66], "Cu113": [0.22, 8.41, 3.02]}}, {"charge": "+2", "unpaired_electrons": 1, "carriers": "on or beside the defect", "lowest_of_the_charges_tried_at_fermi_levels": "below 2.58 eV", "formation_energy_in_r2scan_ev": -2.49, "correction_included_in_hse06_ev": 0.93, "bonds_of_the_added_Cu": "O at 1.88, O at 1.99, O at 2.00, O at 2.09, O at 2.37 Å", "atoms_with_most_spin": [{"atom": "Cu113", "spin": 0.75}], "unpaired_electrons_tried_in_either_method": [1], "starts": {"HSE06": 1, "r²SCAN": 14}, "largest_force_ev_per_angstrom": 0.014, "relaxed_positions_of_atoms_that_moved_over_0.15_angstrom": {"Al5": [4.0, 2.62, 3.92], "Al7": [0.21, 10.62, 1.71], "Al11": [8.68, 0.63, 6.44], "Al13": [8.7, 1.54, 0.69], "Al14": [5.52, 5.06, 2.66], "Al16": [6.02, 1.12, 2.07], "Al17": [0.18, 8.77, 10.27], "Al18": [4.41, 3.27, 1.01], "Al21": [8.71, 9.86, 4.07], "Al25": [6.33, 0.45, 4.97], "Hf34": [1.38, 2.49, 2.18], "Hf38": [8.46, 3.05, 8.71], "Hf40": [1.37, 5.5, 3.21], "Hf42": [9.0, 5.34, 2.26], "O43": [10.17, 6.74, 2.94], "O44": [-0.52, 8.91, 4.91], "O45": [10.88, 5.04, 5.12], "O47": [5.09, 4.96, 0.91], "O48": [7.09, 5.77, 2.96], "O50": [10.55, 11.47, 10.79], "O52": [8.32, 5.86, 0.57], "O54": [2.44, 7.42, 2.74], "O60": [10.06, 1.31, 1.84], "O61": [4.79, 5.89, 4.02], "O62": [2.49, 3.85, 3.34], "O66": [5.05, 3.37, 2.69], "O68": [7.58, 8.61, 4.15], "O73": [8.0, 0.2, 4.3], "O74": [9.08, 3.03, 10.52], "O77": [0.7, 8.77, 1.17], "O79": [2.03, 8.56, 10.12], "O82": [9.04, 2.25, 5.64], "O87": [9.16, 10.14, 2.34], "O91": [7.61, 1.88, 2.04], "O93": [10.73, 4.22, 2.11], "O95": [1.7, 0.34, 1.19], "O99": [0.48, 1.93, 3.98], "O101": [10.06, 3.78, 7.57], "O106": [5.4, 1.12, 3.7], "O107": [4.43, 2.76, 5.58], "O108": [2.23, 6.29, 4.86], "Cu113": [0.28, 8.31, 3.07]}}, {"charge": "+1", "unpaired_electrons": 0, "carriers": "on or beside the defect", "lowest_of_the_charges_tried_at_fermi_levels": "above 2.58 eV and below 4.96 eV", "formation_energy_in_r2scan_ev": -0.73, "correction_included_in_hse06_ev": 0.32, "bonds_of_the_added_Cu": "O at 1.94, O at 2.20, O at 2.26, O at 2.26, O at 2.31 Å", "unpaired_electrons_tried_in_either_method": [0, 2], "starts": {"HSE06": 2, "r²SCAN": 14}, "largest_force_ev_per_angstrom": 0.011, "relaxed_positions_of_atoms_that_moved_over_0.15_angstrom": {"Al2": [2.56, 11.19, 3.27], "Al5": [3.92, 2.73, 3.93], "Al7": [0.27, 10.55, 1.74], "Al11": [8.71, 0.63, 6.45], "Al14": [5.52, 5.06, 2.66], "Al17": [0.24, 8.75, 10.21], "Al21": [8.79, 9.81, 4.02], "Al24": [3.57, 7.18, 4.09], "Hf34": [1.38, 2.46, 2.19], "Hf35": [6.66, 7.01, 4.51], "Hf38": [8.46, 3.07, 8.72], "Hf40": [1.32, 5.53, 3.18], "Hf42": [8.98, 5.23, 2.2], "O43": [10.07, 6.61, 2.96], "O44": [-0.56, 8.97, 5.05], "O45": [10.9, 5.01, 5.14], "O47": [5.1, 4.95, 0.9], "O48": [7.09, 5.74, 2.94], "O52": [8.3, 5.87, 0.52], "O60": [10.14, 1.35, 1.88], "O61": [4.8, 5.89, 4.02], "O62": [2.48, 3.87, 3.36], "O68": [7.62, 8.6, 4.09], "O73": [8.06, 0.14, 4.32], "O74": [9.07, 3.04, 10.54], "O77": [0.81, 8.9, 1.03], "O82": [9.03, 2.24, 5.64], "O87": [9.18, 10.18, 2.29], "O93": [10.76, 4.19, 2.05], "O95": [1.73, 0.35, 1.19], "O99": [0.51, 1.96, 4.03], "O101": [10.06, 3.77, 7.57], "O107": [4.43, 2.79, 5.57], "O108": [2.22, 6.29, 4.84], "O109": [2.99, 1.53, 3.03], "Cu113": [0.39, 8.14, 3.12]}}, {"charge": "0", "unpaired_electrons": 1, "carriers": "some trapped elsewhere in the film", "formation_energy_in_r2scan_ev": 3.93, "bonds_of_the_added_Cu": "O at 1.92, O at 2.13, O at 2.27, O at 2.28, O at 2.35 Å", "atoms_with_most_spin": [{"atom": "Hf34", "spin": 0.37, "from_the_added_atom_angstrom": 5.8, "bonds": "O at 2.02, O at 2.06, O at 2.15, O at 2.22, O at 2.26, O at 2.27, O at 2.46 Å"}, {"atom": "Al15", "spin": 0.26, "from_the_added_atom_angstrom": 5.3, "bonds": "O at 1.81, O at 1.81, O at 1.82, O at 1.87 Å"}], "other_minima": [{"uncorrected_energy_over_this_in_hse06_ev": 0.56, "unpaired_electrons": 1, "carriers": "on or beside the defect"}], "unpaired_electrons_tried_in_either_method": [1], "starts": {"HSE06": 2, "r²SCAN": 17}, "largest_force_ev_per_angstrom": 0.014, "relaxed_positions_of_atoms_that_moved_over_0.15_angstrom": {"Al2": [2.54, 11.15, 3.25], "Al5": [3.89, 2.73, 3.89], "Al7": [0.29, 10.48, 1.76], "Al11": [8.71, 0.63, 6.45], "Al14": [5.52, 5.05, 2.66], "Al15": [1.32, 0.98, 10.51], "Al17": [0.24, 8.76, 10.21], "Al18": [4.46, 3.26, 1.02], "Al21": [8.8, 9.79, 4.02], "Al24": [3.56, 7.17, 4.09], "Hf34": [1.36, 2.4, 2.1], "Hf35": [6.65, 7.0, 4.51], "Hf38": [8.45, 3.07, 8.73], "Hf40": [1.34, 5.48, 3.15], "Hf42": [8.99, 5.22, 2.2], "O43": [10.08, 6.58, 2.97], "O44": [-0.59, 8.95, 5.11], "O45": [10.9, 4.99, 5.13], "O47": [5.14, 4.96, 0.9], "O48": [7.1, 5.74, 2.94], "O52": [8.34, 5.88, 0.52], "O56": [1.77, 2.29, 9.34], "O60": [10.14, 1.24, 1.94], "O61": [4.81, 5.87, 4.03], "O62": [2.54, 3.89, 3.32], "O66": [5.08, 3.36, 2.7], "O68": [7.6, 8.6, 4.12], "O73": [8.08, 0.12, 4.33], "O74": [9.02, 3.02, 10.54], "O82": [9.02, 2.23, 5.64], "O87": [9.17, 10.12, 2.29], "O93": [10.75, 4.17, 2.07], "O96": [3.97, 10.21, 2.94], "O98": [10.07, 7.39, 9.73], "O99": [0.5, 1.94, 4.01], "O100": [2.3, 11.18, 9.46], "O101": [10.06, 3.78, 7.57], "O107": [4.43, 2.77, 5.54], "O108": [2.21, 6.3, 4.82], "O109": [2.98, 1.51, 2.99], "Cu113": [0.39, 8.1, 3.15]}}, {"charge": "−1", "unpaired_electrons": 0, "carriers": "on or beside the defect", "lowest_of_the_charges_tried_at_fermi_levels": "above 4.96 eV", "formation_energy_in_r2scan_ev": 7.35, "correction_included_in_hse06_ev": -0.12, "bonds_of_the_added_Cu": "O at 1.99, O at 2.36, Al at 2.36, Hf at 2.69, Al at 2.88, Al at 2.96 Å", "other_minima": [{"uncorrected_energy_over_this_in_hse06_ev": 0.28, "unpaired_electrons": 0}, {"uncorrected_energy_over_this_in_hse06_ev": 0.7, "unpaired_electrons": 0, "carriers": "some trapped elsewhere in the film"}], "unpaired_electrons_tried_in_either_method": [0], "starts": {"HSE06": 3, "r²SCAN": 11}, "largest_force_ev_per_angstrom": 0.028, "relaxed_positions_of_atoms_that_moved_over_0.15_angstrom": {"Al2": [2.54, 11.43, 3.36], "Al4": [8.65, 10.84, 9.33], "Al5": [4.34, 2.56, 4.02], "Al6": [3.46, 5.36, 7.66], "Al7": [-0.09, 10.55, 2.04], "Al8": [7.79, 9.74, 1.11], "Al9": [1.31, 5.96, 6.03], "Al10": [2.14, 4.63, 10.37], "Al12": [4.75, 6.29, 10.31], "Al13": [8.6, 1.55, 0.66], "Al14": [4.99, 5.47, 2.6], "Al15": [1.87, -0.27, 11.08], "Al17": [0.07, 8.94, 10.15], "Al18": [4.46, 3.3, 1.08], "Al19": [0.9, 1.16, 5.57], "Al20": [1.18, 3.48, 7.93], "Al21": [9.32, 8.41, 3.61], "Al22": [3.48, 9.44, 9.77], "Al23": [10.21, 6.09, 8.78], "Al26": [2.42, 7.44, 0.65], "Al28": [2.66, 1.35, 8.46], "Hf34": [1.46, 2.75, 2.29], "Hf38": [8.58, 2.98, 8.68], "Hf39": [4.89, 9.02, 1.56], "Hf40": [1.03, 5.79, 2.76], "Hf42": [8.58, 5.2, 2.29], "O43": [9.61, 6.76, 2.91], "O47": [5.0, 4.98, 0.76], "O48": [6.74, 5.87, 2.88], "O49": [3.48, 5.43, 9.44], "O50": [10.98, 10.58, 11.27], "O54": [3.81, 7.01, 2.25], "O56": [2.27, 2.88, 9.2], "O59": [5.13, 4.82, 7.5], "O60": [9.8, 1.04, 1.84], "O61": [4.7, 5.94, 4.37], "O64": [6.16, 6.7, 9.39], "O65": [2.81, 6.81, 6.99], "O66": [4.89, 3.66, 2.77], "O67": [10.5, 11.3, 6.03], "O68": [7.81, 8.4, 4.36], "O69": [5.67, 10.36, 5.71], "O74": [9.23, 2.93, 10.49], "O75": [4.11, 7.64, -0.16], "O76": [10.11, 9.95, 8.68], "O77": [2.91, 9.39, 1.01], "O78": [2.12, -0.06, 4.95], "O79": [1.82, 8.52, 9.96], "O80": [8.52, 5.52, 8.79], "O81": [8.4, 3.81, 3.85], "O82": [9.3, 2.23, 5.65], "O84": [5.32, 8.42, 3.59], "O85": [6.74, 8.28, 0.83], "O86": [0.79, 4.81, 9.27], "O87": [9.13, 9.66, 2.32], "O88": [1.55, 1.78, 7.09], "O89": [1.82, 5.75, 0.71], "O91": [7.53, 2.0, 1.97], "O93": [10.45, 4.24, 2.09], "O94": [4.84, 10.41, 10.63], "O95": [1.77, 0.66, 1.47], "O96": [3.99, 10.47, 3.07], "O98": [10.02, 7.44, 9.89], "O99": [0.47, 1.84, 3.93], "O100": [2.56, 11.2, 9.65], "O101": [10.09, 3.76, 7.5], "O102": [2.12, 4.52, 6.87], "O103": [8.75, 9.4, 10.59], "O106": [5.53, 1.23, 3.7], "O107": [4.49, 2.76, 5.69], "O108": [1.92, 6.64, 4.45], "O109": [2.98, 1.8, 3.3], "O110": [6.87, 10.6, 8.94], "O111": [6.64, 2.45, 9.13], "Cu113": [1.36, 8.45, 2.51]}}]}